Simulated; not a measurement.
{"formula": "CoGa2Cl8", "space_group": "C2/c", "property": "relaxed structure and formation energy", "method": {"name": "r²SCAN+U+rVV10 (U = 2.3 eV on Co)", "program": "dft", "known_error": "On oxides and halides with a U in our tests, it missed measured formation enthalpies by 0.03 eV per atom and volumes by 2% on average. Its competing phases and elements may have used any of our builds. Put on one zero, their energies agreed within 0.13 meV per atom in nine of ten, but about one magnetic run in fifty ended in another state."}, "notes": ["A learned potential took the relaxation's first steps, and DFT finished it. No distortion of lower symmetry was looked for, except any that an order of spins or orbitals brings, so the crystal may be unstable against one.", "The hull is built from a list of measured and predicted phases of these elements, in the same method. Most of those were relaxed by a learned potential and then loosely by DFT, which in a few left the potential's cell as it was.", "The energies of the metals with a U, and of O₂, F₂ and Cl₂, each have a shift that is fitted to measured formation enthalpies.", "A label such as Cl1 counts that element's sites, in the structure's order.", "The formation energy is relative to Co's fitted energy, α-Ga and Cl₂'s fitted energy.", "Our list of phases has no other structure of this formula, so none was compared.", "In our tests on five chlorides and bromides, the gap in r²SCAN with a U was up to 1.5 eV too narrow.", "r²SCAN+U+rVV10 can choose the wrong magnetic order, or give one to a crystal that really has none."], "caution": "Some of these results are doubtful; see the notes after them.", "structure": {"cell": {"a": 16.918, "b": 7.42, "c": 11.638, "beta": 131.72}, "sites": [["Co", "4e", 0, -0.0107, 0.25], ["Ga", "8f", 0.0894, 0.2551, 0.536], ["Cl", "8f", 0.0717, 0.2298, 0.1937], ["Cl", "8f", 0.0867, 0.2526, 0.723], ["Cl", "8f", 0.1553, 0.0036, 0.5253], ["Cl", "8f", 0.1688, 0.4923, 0.5569]], "relaxed_in": "r²SCAN+U+rVV10 (U = 2.3 eV on Co)", "before_relaxation": {"source": "a calculated one from the Alexandria database", "space_group": "C2/c", "cell": {"a": 17.839, "b": 8.403, "c": 11.772, "beta": 128.1}, "sites": [["Co", "4e", 0, 0.0063, 0.25], ["Ga", "8f", 0.0826, 0.2356, 0.5312], ["Cl", "8f", 0.0627, 0.2169, 0.1818], ["Cl", "8f", 0.079, 0.2097, 0.7168], ["Cl", "8f", 0.1413, 0.0157, 0.5034], ["Cl", "8f", 0.1565, 0.4509, 0.5593]]}}, "values": {"formation_energy_eV_per_atom": -1.235, "energy_above_hull_meV_per_atom": 0, "band_gap_eV": 3.24, "gap_is_direct": true, "least_direct_gap_eV": 3.24, "density_g_per_cm3": 2.94, "volume_Å3_per_atom": 24.78, "magnetic_order": "antiferromagnetic", "kind_of_order_is_decided_in_this_method": false, "net_moment_μB_per_formula_unit": 0.0, "dimensions_of_bonding": 1, "is_polar": false, "nearest_neighbours_Å": {"Ga–Cl": 2.13, "Co–Cl": 2.44}, "neighbours": {"Co": "6 Cl (2 at 2.44, 2 at 2.47 and 2 at 2.48 Å) [CoCl₆ octahedron, angles 85 to 94°]", "Ga": "4 Cl (1 at 2.13, 1 at 2.21 and 2 at 2.22 Å) [GaCl₄ tetrahedron, angles 97 to 114°]", "Cl1": "1 Ga at 2.22 Å and 1 Co at 2.48 Å (Ga–Cl–Co 87°)", "Cl2": "1 Ga at 2.21 Å and 1 Co at 2.47 Å (Ga–Cl–Co 122°)", "Cl3": "1 Ga at 2.22 Å and 1 Co at 2.44 Å (Ga–Cl–Co 88°)", "Cl4": "1 Ga at 2.13 Å"}, "shortest_distances_of_other_pairs_Å": {"Co–Ga": 3.25}, "lowest_mixture_of_other_formulas": [{"formula": "GaCl3", "space_group": "P2_1/c", "share_of_atoms": 0.727, "formation_energy_eV_per_atom": -1.282, "structure_is_by_analogy": true}, {"formula": "CoCl2", "space_group": "R-3m", "share_of_atoms": 0.273, "formation_energy_eV_per_atom": -1.06, "structure_is_from": "the Materials Project"}], "energy_above_that_mixture_meV_per_atom": -13}, "notes_on_the_results": {"notes": ["The lowest orders that were compared lie within 1 meV per magnetic atom of each other, so in this method the crystal would order only below about 10 K, if at all, unless other pairs of spins couple more strongly.", "Through its 6 Cl, Co shares edges with 2 Ga, and corners with 2 Ga. Through its 4 Cl, Ga shares an edge with 1 Co, and a corner with 1 Co.", "The strongest bonds, judged by their lengths, form chains, and the shortest contact between those is Cl–Cl at 3.60 Å.", "The GaCl₃ in the mixture lies 5 meV per atom below a measured form, which is in space group C2/m (COD 8103997).", "The magnetic order is undecided, since the lowest states are too close to rank with confidence.", "Occupations of the d shells' natural orbitals, out of 1 for each spin, with U = 2.3 eV on Co: Co, majority 1.00 × 5 and minority 0.99 × 2, 0.14, 0.13, 0.03.", "The electrons with a U may settle in several states, and this is the lowest that a search found in this cell.", "The band gap is direct, at Γ. The conduction bands are as low at the zone-boundary point k = (0, 0, 0.5), to within 0.01 eV. Here k is in the reciprocal axes of the conventional cell."]}, "run_times": {"relaxation_and_ground_state": ["The learned potential PET-OMat, first guess at the structure, which DFT may not use (22 atoms): 12 s on 4 vCPUs (AMD EPYC).", "r²SCAN+U+rVV10 single point, 24 runs (spin-polarised): from 9 s (22 atoms, 45 k-points, light settings) to 50 s (44 atoms, 24 k-points, light settings) on 16 vCPUs, summing to 9.8 min.", "r²SCAN+U+rVV10 single point (22 atoms, 18 k-points, light settings): 20 s on 4 vCPUs (Intel Xeon).", "r²SCAN+U+rVV10 search for the lowest filling of the orbitals, 3 runs (22 atoms, spin-polarised, light settings): from 1.8 min to 15 min (both of those: 9 k-points) on 4 vCPUs (Intel Xeon), summing to 27 min.", "r²SCAN+U+rVV10 relaxation, 5 runs (22 atoms, spin-polarised): from 26 s (18 k-points, 2 steps) to 77 s (75 k-points, 2 steps) on 16 vCPUs (Intel Xeon), summing to 4.3 min.", "r²SCAN+U+rVV10 single point with band energies, 2 runs (22 atoms, 75 k-points, spin-polarised): 55 s (bands at 10 k-points) and 84 s (bands at 47 k-points) on 16 vCPUs (Intel Xeon).", "Together these used 6.2 vCPU-hours."]}}